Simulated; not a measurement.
{"formula": "Sc2Cu5Zn12", "space_group": "R-3m", "property": "electric field gradients and quadrupole couplings", "method": {"name": "r²SCAN", "program": "dft", "known_error": "In our tests on 74 crystals, 83 quadrupole couplings of various elements lay typically 10% from the measured ones, and within 25% four times in five, though small ones can be far off."}, "notes": ["The gradients are for atoms at rest. Vzz is the tensor's principal value of largest size. A coupling is the size of eQVzz/h, for the isotope's tabulated quadrupole moment Q (Stone, IAEA, INDC(NDS)-0833, 2021). A site's number counts its element's sites in the structure's order."], "caution": "Some of these results are doubtful; see the notes after them.", "values": {"sites": {"Sc": {"Vzz_1e21_V_per_m2": 0.28, "asymmetry": 0.0, "isotope": "45Sc", "quadrupole_coupling_size_MHz": 1.47, "highest_NQR_line_MHz": 0.315}, "Cu1": {"Vzz_1e21_V_per_m2": 0.83, "asymmetry": 0.0, "Vzz_axis": "along c (towards a neighbouring Cu)", "isotope": "63Cu", "quadrupole_coupling_size_MHz": 4.39, "highest_NQR_line_MHz": 2.2}, "Cu2": {"Vzz_1e21_V_per_m2": 0.75, "asymmetry": 0.49, "Vzz_axis": "at right angles to c", "isotope": "63Cu", "quadrupole_coupling_size_MHz": 4.02, "highest_NQR_line_MHz": 2.09}, "Zn1": {"Vzz_1e21_V_per_m2": -3.73, "asymmetry": 0.5, "isotope": "67Zn", "quadrupole_coupling_size_MHz": 11.0, "highest_NQR_line_MHz": 3.16}, "Zn2": {"Vzz_1e21_V_per_m2": -2.25, "asymmetry": 0.58, "isotope": "67Zn", "quadrupole_coupling_size_MHz": 6.64, "highest_NQR_line_MHz": 1.88}}}, "structure": {"cell": {"a": 8.597, "c": 12.652}, "sites": [["Sc", "6c", 0, 0, 0.3318], ["Cu", "6c", 0, 0, 0.1009], ["Cu", "9d", 0.5, 0, 0.5], ["Zn", "18f", 0.2949, 0, 0], ["Zn", "18h", 0.1665, 0.8335, 0.1822]], "relaxed_in": "r²SCAN", "starting_structure": "a calculated one from the Alexandria database"}, "ground_state": {"method": "r²SCAN", "program": "dft", "energy_above_hull_meV_per_atom": 3, "magnetic_order": "none"}, "notes_on_the_results": {"notes": ["By Löwdin's projections, Cu1's d orbitals hold 9.81 electrons, and dxy + dx²−y² − (dxz + dyz)/2 − dz² is 0.00, with z along the axis of Vzz; Cu2's d orbitals hold 9.80 electrons, and dxy + dx²−y² − (dxz + dyz)/2 − dz² is 0.00, with z along the axis of Vzz. These counts move charge from anions to cations, so they compare only between sites with like neighbours, and to about 0.03 electron. A positive imbalance makes Vzz more positive, but uneven p orbitals, which aren't counted, often outweigh it.", "At Sc, Zn1 and Zn2, a coarser mesh of k-points may change the gradient by up to a quarter, or by 0.04 × 10²¹ V/m² where it is small."]}, "run_times": {"this_property": ["r²SCAN single point with electric field gradients, 2 runs (19 atoms): 20 s (400 k-points) and 33 s (864 k-points) on 16 vCPUs (AMD EPYC).", "r²SCAN single point (19 atoms, 400 k-points): 18 s on 16 vCPUs (AMD EPYC).", "Together these used 19 vCPU-minutes."]}}